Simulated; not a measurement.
{"material": "amorphous Al₀.₉Ca₀.₁O₁.₄₅ on GaN", "family": "amorphous insulators on GaN and silicon carbide", "design": {"channel": "GaN", "host": "Al", "guest": "Ca", "share": 0.1, "nitrogen": 0}, "what": "one periodic stack of amorphous Al₀.₉Ca₀.₁O₁.₄₅ and GaN(0001), with two interfaces", "formula": "Al46Ca5Ga120H18N120O83", "method": "Quenched from the melt with the learned potential PET-MAD, and partly relaxed in r²SCAN with the channel's inner planes held. The barriers use this stack's line-up, HSE06 edges for the channel, and dielectric-dependent PBE0 edges for the vibrating glass. The channel is two mirrored halves, whose backs are capped with hydrogen and face each other across a gap.", "check_against_measurements": {"summary": "Barriers for holes were compared with 18 photoemission values from three groups, mostly of simple oxides on GaN. A change of insulator within one group's values was 0.63 eV off, against 1.03 eV for predicting no change, but among the metal oxides alone it was hardly better than predicting no change. Barriers for electrons failed the same check (1.6 eV off, no better than no change), and oxynitrides, the interface's own dipole and the other properties are unchecked.", "properties": {"barrier for holes": {"bar": "missed, with an error in a change of 0.63 eV, where 0.5 was allowed and predicting no change gives 1.03", "least_change_taken_as_resolved": "0.65 eV"}}, "failed": {"barrier for electrons": "an error in a change of 1.63 eV, against a bar of 0.50 and 1.60 for predicting no change"}}, "known_limit": "Against 12 measured cases on GaN and SiC, ten of this method's conduction edges were within about 0.8 eV, as often high as low. MgO's was about 3 eV too low, and that of an oxide of Al and Ti 1.5 eV too high. So a change in the barrier for electrons between insulators was no better than predicting none.", "caveats": ["By our own rule, a cell is partly crystallised if its cations' strongest Bragg peak is over half a perfect crystal's. Glassy ones have 0.15 to 0.4 of it, and some lie between.", "The hybrid's gaps of these glasses can miss those of real films by about 2 eV either way. Silica's is 9.9 eV against a measured 8.9 (Afanas'ev and Stesmans, 2000), and MgO's barriers on GaN are 2.3 eV for holes and 0.1 for electrons, against a measured 1.2 and 2.8 (Supardan and colleagues, 2019)."], "against_photoemission": "This very pair wasn't compared. In the check's Al₂O₃ on GaN, the insulator's conduction edge over the channel's valence edge is 0.13 eV above the median of 3 series of measurements (whose values span 0.8 eV), and the barrier for holes is within 0.1 eV of the median of 2 series of measurements (whose values span 0.8 eV). This design may miss by another amount.", "quench_ps": 13.8, "partly_crystallised": false, "strongest_bragg_peak_of_the_cations": 0.179, "barriers_ev": {"electrons": 2.06, "holes": 1.865}, "r2scan_gap_at_one_k_point_ev": 1.799, "largest_force_left_ev_angstrom": 0.044, "structure_from_learned_potential": {"lattice_angstrom": [[9.567, 5.524, 0.0], [-9.567, 5.524, 0.0], [0.0, 0.0, 46.035]], "sites_fractional": [["Ga", 0.0025, 0.5007, 0.6104], ["Ga", 0.1677, 0.8292, 0.6105], ["Ga", 0.995, 0.9947, 0.6059], ["Ga", 0.1691, 0.3362, 0.608], ["Ga", 0.33, 0.6629, 0.6073], ["Ga", 0.3318, 0.1665, 0.6014], ["Ga", 0.5, 0.5029, 0.6081], ["Ga", 0.6655, 0.8358, 0.6102], ["Ga", 0.4982, 0.0065, 0.6137], ["Ga", 0.6669, 0.3359, 0.61], ["Ga", 0.8307, 0.665, 0.608], ["Ga", 0.8405, 0.1662, 0.6116], ["N", 0.1647, 0.6646, 0.5941], ["N", 0.3333, 0.0002, 0.5956], ["N", 0.1642, 0.1653, 0.5944], ["N", 0.3352, 0.498, 0.5937], ["N", 0.497, 0.8381, 0.5978], ["N", 0.4998, 0.3345, 0.595], ["N", 0.6646, 0.6674, 0.5945], ["N", 0.8309, 0.0002, 0.594], ["N", 0.6699, 0.1683, 0.5983], ["N", 0.8335, 0.499, 0.596], ["N", 0.0012, 0.8292, 0.5953], ["N", 0.0024, 0.3354, 0.5956], ["Ga", 0.1655, 0.6658, 0.5528], ["Ga", 0.3336, 0.9974, 0.5527], ["Ga", 0.165, 0.1668, 0.5516], ["Ga", 0.3337, 0.4999, 0.5521], ["Ga", 0.5, 0.8346, 0.5542], ["Ga", 0.502, 0.3354, 0.552], ["Ga", 0.6667, 0.6677, 0.5527], ["Ga", 0.8319, 0.0003, 0.5526], ["Ga", 0.6675, 0.1663, 0.5546], ["Ga", 0.8341, 0.4998, 0.5533], ["Ga", 0.0006, 0.8321, 0.5529], ["Ga", 0.9997, 0.3337, 0.5534], ["N", 0.0, 0.5, 0.5392], ["N", 0.1667, 0.8333, 0.5392], ["N", 0.0, 0.0, 0.5392], ["N", 0.1667, 0.3333, 0.5392], ["N", 0.3333, 0.6667, 0.5392], ["N", 0.3333, 0.1667, 0.5392], ["N", 0.5, 0.5, 0.5392], ["N", 0.6667, 0.8333, 0.5392], ["N", 0.5, 0.0, 0.5392], ["N", 0.6667, 0.3333, 0.5392], ["N", 0.8333, 0.6667, 0.5392], ["N", 0.8333, 0.1667, 0.5392], ["Ga", 0.0, 0.5, 0.4966], ["Ga", 0.1667, 0.8333, 0.4966], ["Ga", 0.0, 0.0, 0.4966], ["Ga", 0.1667, 0.3333, 0.4966], ["Ga", 0.3333, 0.6667, 0.4966], ["Ga", 0.3333, 0.1667, 0.4966], ["Ga", 0.5, 0.5, 0.4966], ["Ga", 0.6667, 0.8333, 0.4966], ["Ga", 0.5, 0.0, 0.4966], ["Ga", 0.6667, 0.3333, 0.4966], ["Ga", 0.8333, 0.6667, 0.4966], ["Ga", 0.8333, 0.1667, 0.4966], ["N", 0.1667, 0.6667, 0.4827], ["N", 0.3333, 1.0, 0.4827], ["N", 0.1667, 0.1667, 0.4827], ["N", 0.3333, 0.5, 0.4827], ["N", 0.5, 0.8333, 0.4827], ["N", 0.5, 0.3333, 0.4827], ["N", 0.6667, 0.6667, 0.4827], ["N", 0.8333, 1.0, 0.4827], ["N", 0.6667, 0.1667, 0.4827], ["N", 0.8333, 0.5, 0.4827], ["N", 0.0, 0.8333, 0.4827], ["N", 1.0, 0.3333, 0.4827], ["Ga", 0.1667, 0.6667, 0.4402], ["Ga", 0.3333, 1.0, 0.4402], ["Ga", 0.1667, 0.1667, 0.4402], ["Ga", 0.3333, 0.5, 0.4402], ["Ga", 0.5, 0.8333, 0.4402], ["Ga", 0.5, 0.3333, 0.4402], ["Ga", 0.6667, 0.6667, 0.4402], ["Ga", 0.8333, 1.0, 0.4402], ["Ga", 0.6667, 0.1667, 0.4402], ["Ga", 0.8333, 0.5, 0.4402], ["Ga", 0.0, 0.8333, 0.4402], ["Ga", 1.0, 0.3333, 0.4402], ["N", 0.0, 0.5, 0.4263], ["N", 0.1667, 0.8333, 0.4263], ["N", 0.0, 0.0, 0.4263], ["N", 0.1667, 0.3333, 0.4263], ["N", 0.3333, 0.6667, 0.4263], ["N", 0.3333, 0.1667, 0.4263], ["N", 0.5, 0.5, 0.4263], ["N", 0.6667, 0.8333, 0.4263], ["N", 0.5, 0.0, 0.4263], ["N", 0.6667, 0.3333, 0.4263], ["N", 0.8333, 0.6667, 0.4263], ["N", 0.8333, 0.1667, 0.4263], ["Ga", 0.0, 0.5, 0.3838], ["Ga", 0.1667, 0.8333, 0.3838], ["Ga", 0.0, 0.0, 0.3838], ["Ga", 0.1667, 0.3333, 0.3838], ["Ga", 0.3333, 0.6667, 0.3838], ["Ga", 0.3333, 0.1667, 0.3838], ["Ga", 0.5, 0.5, 0.3838], ["Ga", 0.6667, 0.8333, 0.3838], ["Ga", 0.5, 0.0, 0.3838], ["Ga", 0.6667, 0.3333, 0.3838], ["Ga", 0.8333, 0.6667, 0.3838], ["Ga", 0.8333, 0.1667, 0.3838], ["N", 0.1667, 0.6667, 0.3699], ["N", 0.3333, 1.0, 0.3699], ["N", 0.1667, 0.1667, 0.3699], ["N", 0.3333, 0.5, 0.3699], ["N", 0.5, 0.8333, 0.3699], ["N", 0.5, 0.3333, 0.3699], ["N", 0.6667, 0.6667, 0.3699], ["N", 0.8333, 1.0, 0.3699], ["N", 0.6667, 0.1667, 0.3699], ["N", 0.8333, 0.5, 0.3699], ["N", 0.0, 0.8333, 0.3699], ["N", 1.0, 0.3333, 0.3699], ["H", 0.3333, 1.0, 0.3478], ["H", 0.1667, 0.1667, 0.3478], ["H", 0.3333, 0.5, 0.3478], ["H", 0.5, 0.8333, 0.3478], ["H", 0.6667, 0.6667, 0.3478], ["H", 0.6667, 0.1667, 0.3478], ["H", 0.8333, 0.5, 0.3478], ["H", 0.0, 0.8333, 0.3478], ["H", 1.0, 0.3333, 0.3478], ["Ga", 0.0092, 0.4981, 0.0003], ["Ga", 0.1663, 0.8328, 0.0012], ["Ga", 0.0013, 0.9991, 0.0023], ["Ga", 0.1656, 0.3259, 0.0028], ["Ga", 0.338, 0.6652, 0.0019], ["Ga", 0.3398, 0.1635, 0.9984], ["Ga", 0.4918, 0.4893, 0.9955], ["Ga", 0.6659, 0.8388, 0.9961], ["Ga", 0.4923, 0.9912, 0.9979], ["Ga", 0.6721, 0.3342, 0.9986], ["Ga", 0.8301, 0.6649, 0.0014], ["Ga", 0.8331, 0.1651, 0.0023], ["N", 0.1714, 0.6687, 0.0143], ["N", 0.3334, 0.9974, 0.0143], ["N", 0.1713, 0.1627, 0.014], ["N", 0.3314, 0.4941, 0.0143], ["N", 0.5024, 0.833, 0.0139], ["N", 0.5043, 0.3324, 0.0131], ["N", 0.6576, 0.6643, 0.0108], ["N", 0.8324, 0.9955, 0.014], ["N", 0.6615, 0.16, 0.0124], ["N", 0.8404, 0.5006, 0.0137], ["N", 0.9996, 0.8327, 0.0152], ["N", 0.0002, 0.3298, 0.0155], ["Ga", 0.1674, 0.6671, 0.0566], ["Ga", 0.3338, 0.9999, 0.0562], ["Ga", 0.1682, 0.166, 0.0567], ["Ga", 0.3344, 0.4995, 0.0564], ["Ga", 0.5015, 0.8344, 0.0561], ["Ga", 0.5006, 0.3337, 0.0553], ["Ga", 0.6639, 0.6662, 0.0546], ["Ga", 0.8322, 0.9982, 0.0565], ["Ga", 0.6646, 0.1657, 0.0556], ["Ga", 0.8342, 0.4997, 0.056], ["Ga", 0.0001, 0.833, 0.057], ["Ga", 0.0002, 0.3333, 0.0573], ["N", 0.0, 0.5, 0.0703], ["N", 0.1667, 0.8333, 0.0703], ["N", 0.0, 0.0, 0.0703], ["N", 0.1667, 0.3333, 0.0703], ["N", 0.3333, 0.6667, 0.0703], ["N", 0.3333, 0.1667, 0.0703], ["N", 0.5, 0.5, 0.0703], ["N", 0.6667, 0.8333, 0.0703], ["N", 0.5, 0.0, 0.0703], ["N", 0.6667, 0.3333, 0.0703], ["N", 0.8333, 0.6667, 0.0703], ["N", 0.8333, 0.1667, 0.0703], ["Ga", 0.0, 0.5, 0.1128], ["Ga", 0.1667, 0.8333, 0.1128], ["Ga", 0.0, 0.0, 0.1128], ["Ga", 0.1667, 0.3333, 0.1128], ["Ga", 0.3333, 0.6667, 0.1128], ["Ga", 0.3333, 0.1667, 0.1128], ["Ga", 0.5, 0.5, 0.1128], ["Ga", 0.6667, 0.8333, 0.1128], ["Ga", 0.5, 0.0, 0.1128], ["Ga", 0.6667, 0.3333, 0.1128], ["Ga", 0.8333, 0.6667, 0.1128], ["Ga", 0.8333, 0.1667, 0.1128], ["N", 0.1667, 0.6667, 0.1267], ["N", 0.3333, 1.0, 0.1267], ["N", 0.1667, 0.1667, 0.1267], ["N", 0.3333, 0.5, 0.1267], ["N", 0.5, 0.8333, 0.1267], ["N", 0.5, 0.3333, 0.1267], ["N", 0.6667, 0.6667, 0.1267], ["N", 0.8333, 1.0, 0.1267], ["N", 0.6667, 0.1667, 0.1267], ["N", 0.8333, 0.5, 0.1267], ["N", 0.0, 0.8333, 0.1267], ["N", 1.0, 0.3333, 0.1267], ["Ga", 0.1667, 0.6667, 0.1693], ["Ga", 0.3333, 1.0, 0.1693], ["Ga", 0.1667, 0.1667, 0.1693], ["Ga", 0.3333, 0.5, 0.1693], ["Ga", 0.5, 0.8333, 0.1693], ["Ga", 0.5, 0.3333, 0.1693], ["Ga", 0.6667, 0.6667, 0.1693], ["Ga", 0.8333, 1.0, 0.1693], ["Ga", 0.6667, 0.1667, 0.1693], ["Ga", 0.8333, 0.5, 0.1693], ["Ga", 0.0, 0.8333, 0.1693], ["Ga", 1.0, 0.3333, 0.1693], ["N", 0.0, 0.5, 0.1832], ["N", 0.1667, 0.8333, 0.1832], ["N", 0.0, 0.0, 0.1832], ["N", 0.1667, 0.3333, 0.1832], ["N", 0.3333, 0.6667, 0.1832], ["N", 0.3333, 0.1667, 0.1832], ["N", 0.5, 0.5, 0.1832], ["N", 0.6667, 0.8333, 0.1832], ["N", 0.5, 0.0, 0.1832], ["N", 0.6667, 0.3333, 0.1832], ["N", 0.8333, 0.6667, 0.1832], ["N", 0.8333, 0.1667, 0.1832], ["Ga", 0.0, 0.5, 0.2257], ["Ga", 0.1667, 0.8333, 0.2257], ["Ga", 0.0, 0.0, 0.2257], ["Ga", 0.1667, 0.3333, 0.2257], ["Ga", 0.3333, 0.6667, 0.2257], ["Ga", 0.3333, 0.1667, 0.2257], ["Ga", 0.5, 0.5, 0.2257], ["Ga", 0.6667, 0.8333, 0.2257], ["Ga", 0.5, 0.0, 0.2257], ["Ga", 0.6667, 0.3333, 0.2257], ["Ga", 0.8333, 0.6667, 0.2257], ["Ga", 0.8333, 0.1667, 0.2257], ["N", 0.1667, 0.6667, 0.2396], ["N", 0.3333, 1.0, 0.2396], ["N", 0.1667, 0.1667, 0.2396], ["N", 0.3333, 0.5, 0.2396], ["N", 0.5, 0.8333, 0.2396], ["N", 0.5, 0.3333, 0.2396], ["N", 0.6667, 0.6667, 0.2396], ["N", 0.8333, 1.0, 0.2396], ["N", 0.6667, 0.1667, 0.2396], ["N", 0.8333, 0.5, 0.2396], ["N", 0.0, 0.8333, 0.2396], ["N", 1.0, 0.3333, 0.2396], ["H", 0.3333, 1.0, 0.2617], ["H", 0.1667, 0.1667, 0.2617], ["H", 0.3333, 0.5, 0.2617], ["H", 0.5, 0.8333, 0.2617], ["H", 0.6667, 0.6667, 0.2617], ["H", 0.6667, 0.1667, 0.2617], ["H", 0.8333, 0.5, 0.2617], ["H", 0.0, 0.8333, 0.2617], ["H", 1.0, 0.3333, 0.2617], ["O", 0.8235, 0.0523, 0.8495], ["Al", 0.5477, 0.6709, 0.8812], ["Al", 0.2003, 0.6747, 0.6652], ["O", 0.2944, 0.7689, 0.9203], ["O", 0.4912, 0.5, 0.6496], ["O", 0.0054, 0.0085, 0.9594], ["O", 0.9043, 0.1224, 0.9134], ["O", 0.977, 0.783, 0.914], ["O", 0.4536, 0.9233, 0.845], ["O", 0.4741, 0.1462, 0.8184], ["O", 0.1505, 0.3123, 0.961], ["O", 0.0212, 0.5215, 0.6501], ["Al", 0.7979, 0.1745, 0.708], ["O", 0.7672, 0.0669, 0.7901], ["Al", 0.9777, 0.4313, 0.684], ["O", 0.0375, 0.5777, 0.891], ["O", 0.7259, 0.6037, 0.8046], ["Al", 0.3989, 0.7465, 0.8396], ["O", 0.1459, 0.8467, 0.9609], ["Al", 0.8395, 0.9985, 0.8145], ["Al", 0.1569, 0.1747, 0.768], ["O", 0.6059, 0.0725, 0.7003], ["O", 0.2043, 0.8727, 0.8221], ["Al", 0.354, 0.0052, 0.8397], ["O", 0.6473, 0.892, 0.9566], ["Al", 0.4597, 0.7949, 0.9391], ["O", 0.5231, 0.3199, 0.9114], ["Al", 0.4257, 0.1512, 0.7829], ["Al", 0.3459, 0.8916, 0.7446], ["Al", 0.8155, 0.7395, 0.7772], ["O", 0.6879, 0.7068, 0.7483], ["Al", 0.88, 0.457, 0.8764], ["Al", 0.6002, 0.6627, 0.8112], ["O", 0.4112, 0.7793, 0.74], ["O", 0.4591, 0.5764, 0.7883], ["Al", 0.9693, 0.4222, 0.821], ["Ca", 0.6357, 0.887, 0.7549], ["O", 0.2977, 0.6214, 0.8648], ["O", 0.1885, 0.8006, 0.765], ["O", 0.7671, 0.4268, 0.9053], ["O", 0.4791, 0.0484, 0.7599], ["Al", 0.3292, 0.4807, 0.6636], ["O", 0.8712, 0.8387, 0.6977], ["O", 0.2545, 0.3101, 0.7954], ["O", 0.2309, 0.0623, 0.8518], ["O", 0.4967, 0.059, 0.6527], ["O", 0.2157, 0.4785, 0.9118], ["O", 0.8532, 0.6975, 0.9629], ["Al", 0.2742, 0.5096, 0.7889], ["O", 0.7603, 0.2349, 0.7414], ["Ca", 0.2826, 0.1332, 0.7087], ["O", 0.0001, 0.5974, 0.8163], ["Al", 0.8591, 0.6257, 0.8292], ["O", 0.0378, 0.0036, 0.7472], ["O", 0.5302, 0.2975, 0.7611], ["Al", 0.0806, 0.9361, 0.828], ["Al", 0.1676, 0.7282, 0.8011], ["O", 0.3669, 0.7644, 0.685], ["O", 0.3126, 0.4931, 0.7009], ["Al", 0.3867, 0.2859, 0.9369], ["O", 0.6905, 0.8438, 0.6487], ["O", 0.8409, 0.327, 0.7965], ["O", 0.7128, 0.3569, 0.9603], ["Al", 0.0054, 0.1612, 0.9466], ["O", 0.2469, 0.2381, 0.9091], ["Al", 0.9524, 0.1207, 0.8766], ["O", 0.6763, 0.547, 0.7014], ["Al", 0.8961, 0.8036, 0.8847], ["O", 0.4367, 0.9331, 0.9593], ["O", 0.8056, 0.0279, 0.7209], ["O", 0.0296, 0.0757, 0.8153], ["O", 0.7118, 0.6709, 0.8869], ["O", 0.3157, 0.95, 0.7111], ["O", 0.8602, 0.1615, 0.9631], ["Al", 0.793, 0.692, 0.721], ["O", 0.8901, 0.3386, 0.8537], ["O", 0.7392, 0.8307, 0.7984], ["Ca", 0.6834, 0.1506, 0.8313], ["Al", 0.6509, 0.5138, 0.6648], ["Al", 0.1436, 0.3507, 0.7301], ["Al", 0.5853, 0.2062, 0.7368], ["Al", 0.6483, 0.2788, 0.927], ["O", 0.1944, 0.313, 0.6482], ["O", 0.2847, 0.5918, 0.6444], ["O", 0.5293, 0.7694, 0.9069], ["O", 0.1224, 0.5877, 0.6996], ["O", 0.985, 0.8355, 0.7955], ["O", 0.063, 0.5047, 0.9617], ["Al", 0.2717, 0.388, 0.8883], ["Al", 0.0837, 0.8833, 0.7628], ["O", 0.0799, 0.1182, 0.694], ["O", 0.897, 0.181, 0.6492], ["O", 0.0056, 0.995, 0.8832], ["O", 0.5482, 0.7162, 0.8427], ["O", 0.1275, 0.2691, 0.8632], ["Al", 0.1373, 0.2644, 0.8244], ["Al", 0.2963, 0.9216, 0.9371], ["O", 0.0045, 0.307, 0.7036], ["O", 0.9227, 0.7268, 0.7474], ["O", 0.2971, 0.6804, 0.8058], ["O", 0.2236, 0.5118, 0.751], ["Al", 0.7364, 0.0562, 0.9362], ["Al", 0.2946, 0.6355, 0.7174], ["Al", 0.8599, 0.225, 0.7706], ["O", 0.5201, 0.2457, 0.7037], ["O", 0.2067, 0.8188, 0.6479], ["Al", 0.2129, 0.6303, 0.8955], ["O", 0.2566, 0.2812, 0.7376], ["O", 0.2774, 0.0026, 0.907], ["O", 0.1185, 0.411, 0.8136], ["Al", 0.1943, 0.074, 0.8894], ["O", 0.3587, 0.6415, 0.9622], ["O", 0.9887, 0.9892, 0.6457], ["Al", 0.438, 0.9446, 0.6859], ["Al", 0.0354, 0.1629, 0.6617], ["Al", 0.615, 0.2209, 0.6755], ["O", 0.4396, 0.4353, 0.9578], ["Ca", 0.9287, 0.5688, 0.9377], ["Al", 0.6351, 0.4754, 0.8883], ["O", 0.7965, 0.3119, 0.685], ["O", 0.0223, 0.2365, 0.7596], ["O", 0.8001, 0.6657, 0.6481], ["O", 0.3522, 0.1431, 0.959], ["O", 0.6489, 0.1272, 0.9193], ["Al", 0.993, 0.848, 0.9486], ["Al", 0.8349, 0.8377, 0.6605], ["Al", 0.9458, 0.0033, 0.7166], ["Ca", 0.4869, 0.4659, 0.7456], ["O", 0.4578, 0.4807, 0.88], ["Al", 0.2059, 0.4883, 0.9498], ["O", 0.2422, 0.0668, 0.7749], ["O", 0.9398, 0.7891, 0.8483], ["O", 0.7631, 0.4989, 0.856], ["O", 0.6395, 0.3587, 0.6493]]}, "structure_after_r2scan": {"lattice_angstrom": [[9.567, 5.524, 0.0], [-9.567, 5.524, 0.0], [0.0, 0.0, 46.035]], "sites_fractional": [["Ga", 0.0037, 0.5012, 0.6107], ["Ga", 0.1687, 0.8294, 0.6106], ["Ga", 0.9956, 0.9944, 0.6062], ["Ga", 0.1703, 0.3366, 0.6083], ["Ga", 0.331, 0.6629, 0.6076], ["Ga", 0.3324, 0.1663, 0.6021], ["Ga", 0.5008, 0.5025, 0.6087], ["Ga", 0.6664, 0.8357, 0.6108], ["Ga", 0.4989, 0.0074, 0.6138], ["Ga", 0.6674, 0.3359, 0.6105], ["Ga", 0.8317, 0.665, 0.6086], ["Ga", 0.8422, 0.1666, 0.6119], ["N", 0.166, 0.6646, 0.5942], ["N", 0.3339, 0.0003, 0.5956], ["N", 0.1646, 0.1653, 0.5946], ["N", 0.3365, 0.4983, 0.5939], ["N", 0.4982, 0.8384, 0.598], ["N", 0.5004, 0.3344, 0.5953], ["N", 0.6654, 0.6669, 0.5949], ["N", 0.8316, 1.0, 0.5942], ["N", 0.6713, 0.169, 0.5985], ["N", 0.8343, 0.4991, 0.5963], ["N", 0.0016, 0.8291, 0.5955], ["N", 0.0038, 0.3359, 0.5957], ["Ga", 0.1658, 0.6657, 0.5529], ["Ga", 0.3336, 0.9976, 0.5528], ["Ga", 0.165, 0.1668, 0.5519], ["Ga", 0.3338, 0.4998, 0.5523], ["Ga", 0.5004, 0.8348, 0.5544], ["Ga", 0.502, 0.3355, 0.5523], ["Ga", 0.6667, 0.6675, 0.553], ["Ga", 0.832, 0.0003, 0.5528], ["Ga", 0.6678, 0.1665, 0.5547], ["Ga", 0.8343, 0.5001, 0.5536], ["Ga", 0.0005, 0.8319, 0.5531], ["Ga", 0.9998, 0.3339, 0.5535], ["N", 0.0, 0.5, 0.5392], ["N", 0.1667, 0.8333, 0.5392], ["N", 0.0, 0.0, 0.5392], ["N", 0.1667, 0.3333, 0.5392], ["N", 0.3333, 0.6667, 0.5392], ["N", 0.3333, 0.1667, 0.5392], ["N", 0.5, 0.5, 0.5392], ["N", 0.6667, 0.8333, 0.5392], ["N", 0.5, 0.0, 0.5392], ["N", 0.6667, 0.3333, 0.5392], ["N", 0.8333, 0.6667, 0.5392], ["N", 0.8333, 0.1667, 0.5392], ["Ga", 0.0, 0.5, 0.4966], ["Ga", 0.1667, 0.8333, 0.4966], ["Ga", 0.0, 0.0, 0.4966], ["Ga", 0.1667, 0.3333, 0.4966], ["Ga", 0.3333, 0.6667, 0.4966], ["Ga", 0.3333, 0.1667, 0.4966], ["Ga", 0.5, 0.5, 0.4966], ["Ga", 0.6667, 0.8333, 0.4966], ["Ga", 0.5, 0.0, 0.4966], ["Ga", 0.6667, 0.3333, 0.4966], ["Ga", 0.8333, 0.6667, 0.4966], ["Ga", 0.8333, 0.1667, 0.4966], ["N", 0.1667, 0.6667, 0.4827], ["N", 0.3333, 1.0, 0.4827], ["N", 0.1667, 0.1667, 0.4827], ["N", 0.3333, 0.5, 0.4827], ["N", 0.5, 0.8333, 0.4827], ["N", 0.5, 0.3333, 0.4827], ["N", 0.6667, 0.6667, 0.4827], ["N", 0.8333, 1.0, 0.4827], ["N", 0.6667, 0.1667, 0.4827], ["N", 0.8333, 0.5, 0.4827], ["N", 0.0, 0.8333, 0.4827], ["N", 1.0, 0.3333, 0.4827], ["Ga", 0.1667, 0.6667, 0.4402], ["Ga", 0.3333, 1.0, 0.4402], ["Ga", 0.1667, 0.1667, 0.4402], ["Ga", 0.3333, 0.5, 0.4402], ["Ga", 0.5, 0.8333, 0.4402], ["Ga", 0.5, 0.3333, 0.4402], ["Ga", 0.6667, 0.6667, 0.4402], ["Ga", 0.8333, 1.0, 0.4402], ["Ga", 0.6667, 0.1667, 0.4402], ["Ga", 0.8333, 0.5, 0.4402], ["Ga", 0.0, 0.8333, 0.4402], ["Ga", 1.0, 0.3333, 0.4402], ["N", 0.0, 0.5, 0.4263], ["N", 0.1667, 0.8333, 0.4263], ["N", 0.0, 0.0, 0.4263], ["N", 0.1667, 0.3333, 0.4263], ["N", 0.3333, 0.6667, 0.4263], ["N", 0.3333, 0.1667, 0.4263], ["N", 0.5, 0.5, 0.4263], ["N", 0.6667, 0.8333, 0.4263], ["N", 0.5, 0.0, 0.4263], ["N", 0.6667, 0.3333, 0.4263], ["N", 0.8333, 0.6667, 0.4263], ["N", 0.8333, 0.1667, 0.4263], ["Ga", 0.0, 0.5, 0.3838], ["Ga", 0.1667, 0.8333, 0.3838], ["Ga", 0.0, 0.0, 0.3838], ["Ga", 0.1667, 0.3333, 0.3838], ["Ga", 0.3333, 0.6667, 0.3838], ["Ga", 0.3333, 0.1667, 0.3838], ["Ga", 0.5, 0.5, 0.3838], ["Ga", 0.6667, 0.8333, 0.3838], ["Ga", 0.5, 0.0, 0.3838], ["Ga", 0.6667, 0.3333, 0.3838], ["Ga", 0.8333, 0.6667, 0.3838], ["Ga", 0.8333, 0.1667, 0.3838], ["N", 0.1667, 0.6667, 0.3699], ["N", 0.3333, 1.0, 0.3699], ["N", 0.1667, 0.1667, 0.3699], ["N", 0.3333, 0.5, 0.3699], ["N", 0.5, 0.8333, 0.3699], ["N", 0.5, 0.3333, 0.3699], ["N", 0.6667, 0.6667, 0.3699], ["N", 0.8333, 1.0, 0.3699], ["N", 0.6667, 0.1667, 0.3699], ["N", 0.8333, 0.5, 0.3699], ["N", 0.0, 0.8333, 0.3699], ["N", 1.0, 0.3333, 0.3699], ["H", 0.3333, 1.0, 0.3478], ["H", 0.1667, 0.1667, 0.3478], ["H", 0.3333, 0.5, 0.3478], ["H", 0.5, 0.8333, 0.3478], ["H", 0.6667, 0.6667, 0.3478], ["H", 0.6667, 0.1667, 0.3478], ["H", 0.8333, 0.5, 0.3478], ["H", 0.0, 0.8333, 0.3478], ["H", 1.0, 0.3333, 0.3478], ["Ga", 0.0075, 0.5009, 0.0006], ["Ga", 0.1652, 0.8355, 0.0014], ["Ga", 0.0005, 0.0021, 0.0023], ["Ga", 0.1651, 0.3295, 0.0027], ["Ga", 0.3371, 0.6679, 0.0021], ["Ga", 0.3391, 0.1664, 0.9987], ["Ga", 0.4913, 0.4919, 0.996], ["Ga", 0.6648, 0.8417, 0.9964], ["Ga", 0.4911, 0.9936, 0.9984], ["Ga", 0.6706, 0.3367, 0.9988], ["Ga", 0.8291, 0.668, 0.0017], ["Ga", 0.832, 0.1675, 0.0025], ["N", 0.1706, 0.6713, 0.0144], ["N", 0.3323, 0.9999, 0.0145], ["N", 0.1705, 0.1658, 0.014], ["N", 0.3307, 0.4967, 0.0145], ["N", 0.5016, 0.8354, 0.0142], ["N", 0.5035, 0.3347, 0.0134], ["N", 0.6569, 0.667, 0.0111], ["N", 0.8318, 0.9981, 0.0142], ["N", 0.6609, 0.1628, 0.0126], ["N", 0.8391, 0.5032, 0.0137], ["N", 0.9991, 0.836, 0.0154], ["N", 0.9995, 0.3324, 0.0155], ["Ga", 0.1673, 0.6675, 0.0566], ["Ga", 0.3338, 0.0005, 0.0563], ["Ga", 0.1681, 0.1665, 0.0565], ["Ga", 0.334, 0.4996, 0.0564], ["Ga", 0.5011, 0.8345, 0.0562], ["Ga", 0.5006, 0.3341, 0.0555], ["Ga", 0.6635, 0.6666, 0.0547], ["Ga", 0.8321, 0.9984, 0.0565], ["Ga", 0.6645, 0.1659, 0.0556], ["Ga", 0.8341, 0.5001, 0.056], ["Ga", 0.0001, 0.8336, 0.0571], ["Ga", 0.0001, 0.3337, 0.0572], ["N", 0.0, 0.5, 0.0703], ["N", 0.1667, 0.8333, 0.0703], ["N", 0.0, 0.0, 0.0703], ["N", 0.1667, 0.3333, 0.0703], ["N", 0.3333, 0.6667, 0.0703], ["N", 0.3333, 0.1667, 0.0703], ["N", 0.5, 0.5, 0.0703], ["N", 0.6667, 0.8333, 0.0703], ["N", 0.5, 0.0, 0.0703], ["N", 0.6667, 0.3333, 0.0703], ["N", 0.8333, 0.6667, 0.0703], ["N", 0.8333, 0.1667, 0.0703], ["Ga", 0.0, 0.5, 0.1128], ["Ga", 0.1667, 0.8333, 0.1128], ["Ga", 0.0, 0.0, 0.1128], ["Ga", 0.1667, 0.3333, 0.1128], ["Ga", 0.3333, 0.6667, 0.1128], ["Ga", 0.3333, 0.1667, 0.1128], ["Ga", 0.5, 0.5, 0.1128], ["Ga", 0.6667, 0.8333, 0.1128], ["Ga", 0.5, 0.0, 0.1128], ["Ga", 0.6667, 0.3333, 0.1128], ["Ga", 0.8333, 0.6667, 0.1128], ["Ga", 0.8333, 0.1667, 0.1128], ["N", 0.1667, 0.6667, 0.1267], ["N", 0.3333, 1.0, 0.1267], ["N", 0.1667, 0.1667, 0.1267], ["N", 0.3333, 0.5, 0.1267], ["N", 0.5, 0.8333, 0.1267], ["N", 0.5, 0.3333, 0.1267], ["N", 0.6667, 0.6667, 0.1267], ["N", 0.8333, 1.0, 0.1267], ["N", 0.6667, 0.1667, 0.1267], ["N", 0.8333, 0.5, 0.1267], ["N", 0.0, 0.8333, 0.1267], ["N", 1.0, 0.3333, 0.1267], ["Ga", 0.1667, 0.6667, 0.1693], ["Ga", 0.3333, 1.0, 0.1693], ["Ga", 0.1667, 0.1667, 0.1693], ["Ga", 0.3333, 0.5, 0.1693], ["Ga", 0.5, 0.8333, 0.1693], ["Ga", 0.5, 0.3333, 0.1693], ["Ga", 0.6667, 0.6667, 0.1693], ["Ga", 0.8333, 1.0, 0.1693], ["Ga", 0.6667, 0.1667, 0.1693], ["Ga", 0.8333, 0.5, 0.1693], ["Ga", 0.0, 0.8333, 0.1693], ["Ga", 1.0, 0.3333, 0.1693], ["N", 0.0, 0.5, 0.1832], ["N", 0.1667, 0.8333, 0.1832], ["N", 0.0, 0.0, 0.1832], ["N", 0.1667, 0.3333, 0.1832], ["N", 0.3333, 0.6667, 0.1832], ["N", 0.3333, 0.1667, 0.1832], ["N", 0.5, 0.5, 0.1832], ["N", 0.6667, 0.8333, 0.1832], ["N", 0.5, 0.0, 0.1832], ["N", 0.6667, 0.3333, 0.1832], ["N", 0.8333, 0.6667, 0.1832], ["N", 0.8333, 0.1667, 0.1832], ["Ga", 0.0, 0.5, 0.2257], ["Ga", 0.1667, 0.8333, 0.2257], ["Ga", 0.0, 0.0, 0.2257], ["Ga", 0.1667, 0.3333, 0.2257], ["Ga", 0.3333, 0.6667, 0.2257], ["Ga", 0.3333, 0.1667, 0.2257], ["Ga", 0.5, 0.5, 0.2257], ["Ga", 0.6667, 0.8333, 0.2257], ["Ga", 0.5, 0.0, 0.2257], ["Ga", 0.6667, 0.3333, 0.2257], ["Ga", 0.8333, 0.6667, 0.2257], ["Ga", 0.8333, 0.1667, 0.2257], ["N", 0.1667, 0.6667, 0.2396], ["N", 0.3333, 1.0, 0.2396], ["N", 0.1667, 0.1667, 0.2396], ["N", 0.3333, 0.5, 0.2396], ["N", 0.5, 0.8333, 0.2396], ["N", 0.5, 0.3333, 0.2396], ["N", 0.6667, 0.6667, 0.2396], ["N", 0.8333, 1.0, 0.2396], ["N", 0.6667, 0.1667, 0.2396], ["N", 0.8333, 0.5, 0.2396], ["N", 0.0, 0.8333, 0.2396], ["N", 1.0, 0.3333, 0.2396], ["H", 0.3333, 1.0, 0.2617], ["H", 0.1667, 0.1667, 0.2617], ["H", 0.3333, 0.5, 0.2617], ["H", 0.5, 0.8333, 0.2617], ["H", 0.6667, 0.6667, 0.2617], ["H", 0.6667, 0.1667, 0.2617], ["H", 0.8333, 0.5, 0.2617], ["H", 0.0, 0.8333, 0.2617], ["H", 1.0, 0.3333, 0.2617], ["O", 0.8243, 0.0616, 0.8494], ["Al", 0.5471, 0.6795, 0.8816], ["Al", 0.2036, 0.6778, 0.6654], ["O", 0.2922, 0.7743, 0.9209], ["O", 0.4929, 0.5, 0.6504], ["O", 0.004, 0.0141, 0.9596], ["O", 0.9025, 0.1309, 0.9135], ["O", 0.9736, 0.788, 0.9141], ["O", 0.4585, 0.9373, 0.8452], ["O", 0.4757, 0.1594, 0.8191], ["O", 0.1476, 0.3189, 0.9611], ["O", 0.0263, 0.5229, 0.6503], ["Al", 0.8022, 0.1802, 0.7081], ["O", 0.7705, 0.0765, 0.79], ["Al", 0.9823, 0.4359, 0.6844], ["O", 0.0353, 0.5835, 0.8917], ["O", 0.7281, 0.614, 0.8052], ["Al", 0.4027, 0.7602, 0.8399], ["O", 0.1445, 0.8527, 0.9614], ["Al", 0.8428, 0.0092, 0.8146], ["Al", 0.1611, 0.1841, 0.7685], ["O", 0.6145, 0.0739, 0.6984], ["O", 0.2066, 0.8821, 0.8229], ["Al", 0.3561, 0.0167, 0.84], ["O", 0.6455, 0.8975, 0.9573], ["Al", 0.4577, 0.8006, 0.9395], ["O", 0.5215, 0.3277, 0.9115], ["Al", 0.428, 0.1636, 0.7835], ["Al", 0.3512, 0.9026, 0.7452], ["Al", 0.8191, 0.749, 0.7777], ["O", 0.69, 0.7145, 0.749], ["Al", 0.879, 0.4651, 0.8763], ["Al", 0.6036, 0.6744, 0.8118], ["O", 0.415, 0.789, 0.7404], ["O", 0.4614, 0.5861, 0.7894], ["Al", 0.9735, 0.4325, 0.821], ["Ca", 0.6407, 0.8966, 0.755], ["O", 0.2998, 0.6375, 0.8651], ["O", 0.1932, 0.812, 0.7657], ["O", 0.7647, 0.4299, 0.9051], ["O", 0.4831, 0.0613, 0.7605], ["Al", 0.3316, 0.4832, 0.6641], ["O", 0.8724, 0.8442, 0.6983], ["O", 0.2593, 0.3182, 0.796], ["O", 0.2315, 0.0712, 0.8526], ["O", 0.4955, 0.0621, 0.6525], ["O", 0.2145, 0.4863, 0.9117], ["O", 0.8535, 0.7036, 0.9634], ["Al", 0.2778, 0.5221, 0.7895], ["O", 0.763, 0.2417, 0.7414], ["Ca", 0.2904, 0.1432, 0.7091], ["O", 0.0032, 0.6074, 0.8169], ["Al", 0.8616, 0.6357, 0.8295], ["O", 0.0406, 0.0124, 0.7478], ["O", 0.5351, 0.3108, 0.7621], ["Al", 0.0824, 0.9454, 0.8284], ["Al", 0.1703, 0.7388, 0.8016], ["O", 0.3697, 0.7692, 0.6854], ["O", 0.3141, 0.4986, 0.7014], ["Al", 0.3856, 0.2916, 0.9372], ["O", 0.6914, 0.8418, 0.6492], ["O", 0.8482, 0.3375, 0.7961], ["O", 0.709, 0.3622, 0.9604], ["Al", 0.0041, 0.167, 0.9464], ["O", 0.2449, 0.2447, 0.9098], ["Al", 0.9519, 0.1287, 0.8767], ["O", 0.6774, 0.5523, 0.7022], ["Al", 0.8949, 0.8113, 0.8849], ["O", 0.4327, 0.9359, 0.9601], ["O", 0.8131, 0.0371, 0.722], ["O", 0.0324, 0.0852, 0.8158], ["O", 0.7106, 0.6788, 0.8876], ["O", 0.3231, 0.959, 0.7114], ["O", 0.8588, 0.1651, 0.9634], ["Al", 0.7938, 0.6979, 0.7217], ["O", 0.8907, 0.3484, 0.8535], ["O", 0.743, 0.841, 0.7989], ["Ca", 0.6853, 0.1609, 0.8304], ["Al", 0.6534, 0.5152, 0.6657], ["Al", 0.1498, 0.3599, 0.7304], ["Al", 0.5918, 0.2215, 0.7384], ["Al", 0.6453, 0.2843, 0.9271], ["O", 0.1985, 0.3151, 0.6485], ["O", 0.29, 0.596, 0.645], ["O", 0.5307, 0.7781, 0.9076], ["O", 0.1255, 0.5928, 0.6999], ["O", 0.9882, 0.8441, 0.796], ["O", 0.0599, 0.5107, 0.9619], ["Al", 0.2705, 0.3942, 0.8887], ["Al", 0.0867, 0.8925, 0.7633], ["O", 0.0853, 0.1227, 0.6941], ["O", 0.9006, 0.1815, 0.6494], ["O", 0.0041, 0.0029, 0.8841], ["O", 0.5503, 0.727, 0.8433], ["O", 0.1278, 0.2771, 0.8635], ["Al", 0.1413, 0.2739, 0.8246], ["Al", 0.2949, 0.9271, 0.9375], ["O", 0.0084, 0.313, 0.7045], ["O", 0.9251, 0.7351, 0.7479], ["O", 0.3004, 0.692, 0.8062], ["O", 0.2297, 0.5211, 0.7513], ["Al", 0.7344, 0.0612, 0.9364], ["Al", 0.2988, 0.6442, 0.7179], ["Al", 0.866, 0.2342, 0.7704], ["O", 0.5279, 0.2502, 0.7045], ["O", 0.2066, 0.8196, 0.6481], ["Al", 0.2113, 0.6388, 0.8955], ["O", 0.2617, 0.2892, 0.738], ["O", 0.2741, 0.0091, 0.9079], ["O", 0.124, 0.422, 0.8143], ["Al", 0.1929, 0.0808, 0.8898], ["O", 0.3559, 0.6459, 0.9624], ["O", 0.9898, 0.9889, 0.6461], ["Al", 0.4425, 0.9494, 0.686], ["Al", 0.0394, 0.1637, 0.6617], ["Al", 0.6199, 0.223, 0.6759], ["O", 0.4399, 0.4396, 0.9585], ["Ca", 0.9249, 0.5735, 0.9377], ["Al", 0.6342, 0.4833, 0.8884], ["O", 0.8016, 0.3185, 0.6853], ["O", 0.0294, 0.2477, 0.7603], ["O", 0.8027, 0.6661, 0.6488], ["O", 0.3525, 0.1492, 0.9594], ["O", 0.6435, 0.1307, 0.9203], ["Al", 0.9921, 0.8536, 0.9486], ["Al", 0.8368, 0.8378, 0.6611], ["Al", 0.9507, 0.0097, 0.7168], ["Ca", 0.4883, 0.4779, 0.7472], ["O", 0.4562, 0.4892, 0.8807], ["Al", 0.2023, 0.4948, 0.9495], ["O", 0.2455, 0.0763, 0.7756], ["O", 0.9413, 0.7984, 0.8488], ["O", 0.7635, 0.5095, 0.8564], ["O", 0.6415, 0.3605, 0.6498]]}, "definitions": "The barrier for holes is the channel's valence edge less the insulator's, and that for electrons is the insulator's conduction edge less the channel's. By our own rule, the glass's valence edge passes over one filled level for every 20 anions, which in oxides usually puts it 0.2 to 0.7 eV under the highest, and with nitrogen can put it further. Its conduction edge passes over up to as many empty levels that are spread over fewer than ten atoms.", "run_times": ["r²SCAN and HSE06 on the channel's crystal (4 atoms): 11 s on 16 vCPUs (Intel Xeon).", "melt, quench and vibrations of the glass with PET-MAD, 6 runs (125 atoms): 3,064 to 3,245 s each on 4 vCPUs (AMD EPYC).", "r²SCAN relaxation of the glass in the DFT code, 6 runs (125 atoms): 121 to 544 s each on 16 vCPUs (AMD EPYC).", "levels of the glass in the DFT code, once with HSE06 and twice with dielectric-dependent PBE0, 6 runs (125 atoms): 179 to 250 s each on 16 vCPUs (AMD EPYC).", "melt and quench of the insulator on the channel with PET-MAD, 10 runs (302 atoms): 828 to 2,886 s each on 16 vCPUs (AMD EPYC, Intel Xeon).", "r²SCAN relaxation of the stack in the DFT code, 10 runs (392 atoms): 295 to 437 s each on 16 vCPUs (AMD EPYC, Intel Xeon)."]}